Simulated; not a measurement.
{"formula": "BaLa2O4", "space_group": "Fd-3m", "property": "point defect", "of": {"defect": "Ba vacancy"}, "method": {"name": "r²SCAN supercell at one k-point, searched from several starting structures in PBEsol, corrected for its size, and set against HSE06's band edges", "program": "VASP 6.6.1, with our DFT code for the band edges and the permittivity, and pydefect 0.10.1 for the correction", "known_error": "This sort of defect wasn't checked systematically, but donors' levels deeper than 0.1 eV were 0.4 eV from measured ones on average, and anion vacancies' 0.6 eV, and localised holes were up to 0.8 eV too deep; formation energies were 0.5 eV off for Schottky and Frenkel pairs, nearly all in halides, and a like calculation of neutral oxygen vacancies was 0.8 eV off."}, "notes": ["At a charge of 0 or above, the vacancy's holes can bond the anions around it in many ways. So further starting structures brought those anions together, or moved one towards the empty site. The most promising new structures, if any, were also relaxed in r²SCAN, and count where it finds them clearly lower. A still lower one isn't ruled out. Much of the conduction-band bottom lies on La, whose 4f levels r²SCAN misplaces, so the defect's levels are less sure than usual.", "The remaining notes are on the crystal's structure and ground state.", "The gap in r²SCAN is typically 20 to 30% too narrow, by our tests."], "caution": "Some of these results are doubtful; see the notes after them.", "values": {"host_band_gap_eV": 4.84, "stable_charges": [2, 1, 0, -1, -2], "transition_levels": [{"charges": "+2/+1", "above_valence_band_eV": 0.56, "below_conduction_band_eV": 4.28}, {"charges": "+1/0", "above_valence_band_eV": 1.11, "below_conduction_band_eV": 3.73}, {"charges": "0/-1", "above_valence_band_eV": null, "below_conduction_band_eV": null}, {"charges": "-1/-2", "above_valence_band_eV": 1.36, "below_conduction_band_eV": 3.47, "kind": "hole localised at the defect"}], "formation_energy_with_fermi_level_at_valence_band_top_eV": {"+2": 2.55, "+1": 3.1, "0": 4.21, "-1": 5.33, "-2": 6.69}, "formation_energy_with_fermi_level_in_mid_gap_eV": 1.85, "growth_for_these_energies": {"favours_the_defect": "most", "chemical_potentials_from_elements_at_0_K_eV": {"Ba": -4.42}, "in_equilibrium_with": ["the phases into which the crystal would decompose, in its place", "O₂ gas at 1000 K and 1 bar", "solid BaO from the Materials Project"]}, "opposite_growth": {"chemical_potentials_from_elements_at_0_K_eV": {"Ba": -0.06}, "in_equilibrium_with": ["the phases into which the crystal would decompose, in its place", "solid BaO from the Materials Project", "solid Ba₂O from our own calculations"], "adds_to_formation_energy_eV": 4.36}, "unpaired_electrons": {"+2": 2, "+1": 1, "0": 0, "-1": 1, "-2": 0}, "capture_of_a_carrier": {"charge_before": -1, "captures": "electron", "zero_phonon_line_eV": 3.47, "relaxation_energy_eV": 1.2, "mean_phonon_energy_meV": 41, "huang_rhys_factor": 29.0, "classical_barrier_to_nonradiative_capture_eV": 1.08, "emission_peak_if_radiative_eV": 2.28, "emission_width_at_300_K_eV": 0.64}}, "structure": {"origin_choice": 2, "cell": {"a": 10.492}, "sites": [["Ba", "8a", 0.125, 0.125, 0.125], ["La", "16d", 0.5, 0.5, 0.5], ["O", "32e", 0.2679, 0.2679, 0.2679]], "relaxed_in": "r²SCAN", "starting_structure": "a calculated one from the Materials Project"}, "ground_state": {"method": "r²SCAN", "program": "our DFT code", "energy_above_hull_meV_per_atom": 22, "magnetic_order": "none"}, "notes_on_the_results": {"notes": ["Charges from +2 to −2 were calculated, in a supercell of 56 atoms whose images lie 10.5 Å apart. There, at one mean-value k-point, away from Γ, VASP relaxed 25 defect structures with PBEsol, and then, with r²SCAN, the best at each charge that the defect held. A relaxation stops, often at its first step in the second functional, once it is predicted to gain under 4 meV more in the first or 8 meV in the second, and that gain is counted. One that runs out of steps may have up to 50 meV left. The size correction (after Kumagai and Oba) uses a static permittivity of 18.3.", "Aligned by the mean electrostatic potential, HSE06's valence-band top lies 0.66 eV below r²SCAN's, and its conduction-band bottom 0.15 eV above r²SCAN's, whose gap is 4.02 eV with the supercell's settings. Unless it is said below, a deep level stays put while those edges move, so its depth changes by that edge's shift.", "The level (0/−1) isn't settled, since if the localised hole comes out too deep, it comes out too near the valence band. The crossing (0/−2) doesn't depend on that, and lies 1.24 eV above the valence-band top. At the level (−1/−2) the hole is localised on a single O (one with 3 La neighbours). Its energy is taken from the orbital that it empties, in the distorted cell with that orbital filled, since r²SCAN would spread it out, and moves with the valence-band top from r²SCAN to HSE06.", "At a charge of −2, its 4 nearest O (at first 2.60 Å away) move about 0.15 Å outwards. At a charge of 0, one O atom nearby moves 3.6 Å, into the empty site, and then has 1 O at 1.47 Å. At a charge of +1, with one unpaired electron and 87% of the atoms' spin on two O, one O atom nearby moves 3.4 Å, into the empty site, and then has 1 O at 1.36 Å. At a charge of +2, with two unpaired electrons and 73% of the atoms' spin on two O, one O atom nearby moves 2.5 Å, and then has 1 O at 1.27 Å. At a charge of −1 the defect has the localised hole. 80% of its orbital is on one O. The O's 3 bonds to La, of 2.33 Å, lengthen by 0.21 Å. The O moves 0.25 Å relative to those neighbours.", "These energies put the crystal 9 meV per atom above its competing phases of other formulas, which is within the functional's error, so it is taken as level with them, which narrows the chemical potentials' range or fixes them.", "At a charge of −1 the defect can capture an electron from the conduction-band bottom, which frees 3.47 eV. The atoms then move, by 3.1 amu^½ Å in mass-weighted distance, and give 1.20 eV to phonons, so the emission peaks at 2.28 eV. Of that relaxation, 0.40 eV is the correction for the cell's size, mostly for the ions' polarisation beyond it. The motion and its forces are only those within the cell. By the forces that set off that motion, the phonons' mean energy is 41 meV, and so the Huang–Rhys factor is 29. That makes the band 0.52 eV wide at half its height in the cold, and 0.64 eV at 300 K. The two states' parabolas cross 1.1 eV up, which is the classical barrier to capture without light. Any error in HSE06's gap passes into these energies. Stiff modes rule the phonons' mean energy, so the Huang–Rhys factor is a lower bound. In our tests in GaN, this method's emission peaks were 0.15 to 0.9 eV too low.", "By this method a hole also traps itself in the perfect crystal, by 0.47 eV, so no more than the rest of its depth binds it to the defect.", "These numbers aren't settled, and are only for information. Counted from the valence-band top, the runs put the level (0/−1) at 1.11 eV.", "O₂ is taken as no richer than at 1000 K and 1 bar, and all else is at 0 K. With the Fermi level less than 1.49 eV below the conduction-band bottom its energy is below zero, so it would form until it had pushed the Fermi level back.", "The level (+2/+1) lies inside r²SCAN's own valence band, and would leave the gap if it moved with that edge to HSE06's. By this method, the last hole at a charge of +2 is bound hardly more deeply, if at all, than one that traps itself in the perfect crystal, which gains 0.47 eV with its self-interaction avoided. So it may belong or pass to the host, and that charge may not be stable. The charges 0 and −1 are stable by 0.12 eV at most, which is within this method's error, so they may not all be stable. Each charge's spin was chosen at a k-point that splits degenerate levels, and in PBEsol unless another came close there, so a higher one may be the true one. Only the nearest neighbours are listed, so longer bonds may be left out. HSE06 often makes so wide a gap too narrow, by a few tenths of an eV or, in the widest, by over 2 eV, so levels may lie further from one edge or both than is given, and one just inside the true gap may be missed. The edges' error also passes into the formation energies of charged states, and of those with a shallow or localised carrier.", "The remaining notes are on the crystal's structure and ground state.", "The crystal lies 22 meV per atom above another structure of this formula, one from the Materials Project in space group Pnma."]}, "run_times": {"this_property": ["Our DFT code, r²SCAN single point (14 atoms, 3×3×3 k-mesh): 4 s on 4 vCPUs (Intel Xeon 6975P-C).", "Our DFT code, HSE06 single point with band energies (14 atoms, 16 k-points, bands at 1 k-point): 26 s on 16 vCPUs (AMD EPYC).", "Our DFT code, r²SCAN single point with band energies (14 atoms, 4×4×4 k-mesh, bands at 4 k-points): 9 s on 4 vCPUs (AMD EPYC).", "Our DFT code, r²SCAN DFPT Γ-point phonons, permittivity and Born charges with their ground state (14 atoms, 3×3×3 k-mesh, further k-points of its own for the field's response): 16 s on 16 vCPUs (AMD EPYC).", "pydefect, finite-size charge corrections, 26 runs: 2 to 7 s each on 4 vCPUs, summing to 74 s.", "Its runs, timed or not, include those on the perfect crystal, and any on an element, but not those behind its hull of competing phases."]}}